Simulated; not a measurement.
{"formula": "TaPt12Al3", "space_group": "P4/mmm", "property": "relaxed structure and formation energy", "method": {"name": "r²SCAN", "program": "our DFT code", "known_error": "On alloys and other crystals with few anions or none in our tests, it missed measured formation enthalpies by 0.05 eV per atom and volumes by 1.5% on average. Its competing phases and elements may have used any of our builds. Put on one zero, their energies agreed within 0.13 meV per atom in nine of ten, but about one magnetic run in fifty ended in another state."}, "notes": ["A learned potential took the relaxation's first steps, and DFT finished it. No distortion of lower symmetry was looked for, except any that an order of spins or orbitals brings, so the crystal may be unstable against one.", "The values with spin–orbit coupling rest on a further run, with no atom moved. All the others leave it out. In our tests on six compounds, our DFT code and VASP differed by 0.01 eV per atom on average in the coupling's effect on the formation energy.", "The hull is built from a list of measured and predicted phases of these elements, in the same method. Most of those were relaxed by a learned potential and then loosely by DFT, which in a few left the potential's cell as it was.", "In our tests the cohesive energies of 22 transition metals missed by 0.4 eV per atom on average, and a compound carries its elements' errors in proportion.", "The states at the Fermi level are averaged over about 0.1 eV.", "A label such as Pt1 counts that element's sites, in the structure's order.", "The formation energy is relative to bcc Ta, fcc Pt and fcc Al.", "Our list of phases has no other structure of this formula, so none was compared."], "structure": {"cell": {"a": 3.917, "c": 15.608}, "sites": [["Ta", "1a", 0, 0, 0], ["Pt", "1c", 0.5, 0.5, 0], ["Pt", "1d", 0.5, 0.5, 0.5], ["Pt", "2h", 0.5, 0.5, 0.2506], ["Pt", "4i", 0, 0.5, 0.1252], ["Pt", "4i", 0, 0.5, 0.3763], ["Al", "1b", 0, 0, 0.5], ["Al", "2g", 0, 0, 0.2592]], "relaxed_in": "r²SCAN", "before_relaxation": {"source": "a calculated one from the Alexandria database", "space_group": "P4/mmm", "cell": {"a": 3.948, "c": 15.725}, "sites": [["Ta", "1a", 0, 0, 0], ["Pt", "1c", 0.5, 0.5, 0], ["Pt", "1d", 0.5, 0.5, 0.5], ["Pt", "2h", 0.5, 0.5, 0.2507], ["Pt", "4i", 0, 0.5, 0.1251], ["Pt", "4i", 0, 0.5, 0.3764], ["Al", "1b", 0, 0, 0.5], ["Al", "2g", 0, 0, 0.2591]]}}, "values": {"formation_energy_eV_per_atom": -0.754, "energy_above_hull_meV_per_atom": 2, "cohesive_energy_eV_per_atom": 6.19, "band_gap_eV": 0.0, "states_at_fermi_level_per_eV_per_atom": 0.45, "unenhanced_sommerfeld_coefficient_mJ_per_K2_per_mol_of_atoms": 1.06, "density_g_per_cm3": 18.05, "volume_Å3_per_atom": 14.97, "magnetic_order": "none", "formation_energy_with_spin_orbit_eV_per_atom": -0.729, "band_gap_with_spin_orbit_eV": 0.0, "states_at_fermi_level_with_spin_orbit_per_eV_per_atom": 0.42, "dimensions_of_bonding": 3, "is_polar": false, "nearest_neighbours_Å": {"Pt–Al": 2.68, "Pt–Pt": 2.75, "Ta–Pt": 2.77}, "neighbours": {"Ta": "12 Pt at 2.77 Å [cuboctahedron]", "Pt1": "8 Pt at 2.77 Å and 4 Ta at 2.77 Å [cuboctahedron]", "Pt2 and Pt3": "8 Pt at 2.75 to 2.77 Å and 4 Al at 2.77 Å [cuboctahedron]", "Pt4": "2 Ta at 2.77 Å, 8 Pt at 2.77 Å and 2 Al at 2.87 Å [cuboctahedron]", "Pt5": "4 Al (2 at 2.68 and 2 at 2.75 Å) and 8 Pt (2 at 2.75 and 6 at 2.77 Å) [cuboctahedron]", "Al1 and Al2": "12 Pt at 2.68 to 2.87 Å [cuboctahedron]"}, "shortest_distances_of_other_pairs_Å": {"Al–Al": 3.76, "Ta–Ta": 3.92}, "lowest_mixture_of_other_formulas": [{"formula": "TaPt9Al2", "space_group": "P4/mmm", "share_of_atoms": 0.75, "formation_energy_eV_per_atom": -0.763, "structure_is_by_analogy": true}, {"formula": "Pt3Al", "space_group": "P4/mbm", "share_of_atoms": 0.25, "formation_energy_eV_per_atom": -0.736, "structure_is_from": "the Materials Project"}], "energy_above_that_mixture_meV_per_atom": 2}, "notes_on_the_results": {"notes": ["The relaxed crystal is itself among the listed phases, one from Alexandria.", "No lower state came from starting with parallel or opposed spins."]}, "run_times": {"relaxation_and_ground_state": ["The learned potential PET-MAD, first guess at the structure, which DFT may not use (16 atoms): 16 s on 4 vCPUs (AMD EPYC).", "Our DFT code, r²SCAN single point, 2 runs (16 atoms): 16 s (243 k-points, light settings) and 21 s (32 k-points, spin-polarised) on 4 vCPUs (Intel Xeon).", "Our DFT code, r²SCAN single point, 10 runs (16 atoms): from 7 s (243 k-points, spin-polarised, light settings) to 23 s (864 k-points) on 16 vCPUs, summing to 2.1 min.", "Our DFT code, r²SCAN relaxation (16 atoms, 196 k-points, 5 steps): 12 s on 16 vCPUs (AMD EPYC).", "Our DFT code, r²SCAN single point with band energies (16 atoms, 196 k-points, bands at 111 k-points): 15 s on 16 vCPUs (AMD EPYC).", "Our DFT code, r²SCAN single point with density of states (16 atoms, 98 k-points, 784-point k-mesh for the density of states): 13 s on 16 vCPUs (AMD EPYC).", "Our DFT code, r²SCAN+SOC single point with density of states (16 atoms, 98 k-points, 784-point k-mesh for the density of states): 37 s on 16 vCPUs (Intel Xeon).", "Together these used 58 vCPU-minutes."]}}